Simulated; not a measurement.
{"formula": "ZnTe", "space_group": "F-43m", "property": "a dopant's or impurity's charge states, levels and formation energy", "of": {"defect": "interstitial Mn"}, "series": ["Guests between the atoms in ZnTe (F-43m)", "Mn between the atoms in different crystals"], "results": {"r²SCAN+rVV10": {"method": {"name": "r²SCAN+rVV10 supercell at one k-point, searched from several starting structures in PBEsol, corrected for its size, and set against HSE06's band edges, with the energies of the states that are stable or nearly so from a larger supercell of 128 atoms", "program": "VASP 6.6.1 for the supercells and the alignment of the band edges, and our DFT code for the host's permittivities, gap in HSE06 and competing phases, with our own scripts for the search, the relaxations and the size correction", "known_error": "As it's run here, against 10 measured levels of interstitials (all in Si or Ge), this method was 0.08 eV off on average, or 7% of the gap (18% at worst), where guessing mid-gap is 27% off. Any that it didn't find in the gap (2) count as at its edge. That passed our mark. The tests of the method as it's run here weren't blind: the calculation, and our rules for which values count, were refined after results on those cases had been seen, though nothing was fitted to them. Formation energies were checked only for 8 interstitial 3d metals in Si, and were 0.43 eV (16%) from measured ones on average, and mostly too low.", "formation_energies": "They are VASP's, all lowered by 0.04 eV, which is our DFT code's difference from it on single points at a charge of +1, each with its own elements. That is because VASP's PAW files here are lighter."}, "values": {"host_band_gap_in_HSE06_eV": 2.32, "stable_charges": [2, 1, 0], "transition_levels": [{"charges": "+2/+1", "above_valence_band_eV": 0.89, "below_conduction_band_eV": 1.44}, {"charges": "+1/0", "above_valence_band_eV": 1.41, "below_conduction_band_eV": 0.92}], "formation_energy_with_fermi_level_at_valence_band_top_eV": {"+2": -0.12, "+1": 0.76, "0": 2.17, "-1": 4.73, "-2": 7.4}, "formation_energy_with_fermi_level_in_mid_gap_eV": 1.93, "growth_for_these_energies": {"favours_the_defect": "most", "chemical_potentials_from_elements_at_0_K_eV": {"Mn": -0.28}, "in_equilibrium_with": ["solid MnZn₃ from the Materials Project", "solid MnTe from our own calculations"]}, "unpaired_electrons": {"+2": 5, "+1": 4, "0": 5}, "capture_of_a_carrier": {"charge_before": 0, "captures": "hole", "zero_phonon_line_eV": 1.41, "relaxation_energy_eV": 0.21, "mean_phonon_energy_meV": 17, "huang_rhys_factor": 12.6, "classical_barrier_to_nonradiative_capture_eV": 1.72, "emission_peak_if_radiative_eV": 1.2, "emission_width_at_300_K_eV": 0.25}}, "bader_charges": {"method": "Bader's partition of r²SCAN+rVV10's density in our DFT code, on VASP's structures and spins, in units of e. They are usually much smaller than formal charges.", "by_the_cell's_charge": {"+2": {"guest": 1.02, "nearest_neighbours": [{"element": "Zn", "count": 4, "mean_charge": 0.54, "in_the_perfect_crystal": 0.6}, {"element": "Te", "count": 6, "mean_charge": -0.61, "in_the_perfect_crystal": -0.6}]}, "+1": {"guest": 0.85, "nearest_neighbours": [{"element": "Zn", "count": 1, "mean_charge": 0.36, "in_the_perfect_crystal": 0.6}, {"element": "Te", "count": 4, "mean_charge": -0.64, "in_the_perfect_crystal": -0.6}]}, "0": {"guest": 0.87, "nearest_neighbours": [{"element": "Zn", "count": 1, "mean_charge": 0.03, "in_the_perfect_crystal": 0.6}, {"element": "Te", "count": 4, "mean_charge": -0.67, "in_the_perfect_crystal": -0.6}]}}}, "second_code": {"method": "Our DFT code repeated the stable states in r²SCAN+rVV10 as single points on VASP's structures and spins, with its own PAW files and its own energies of the elements. It then searched each for a lower electronic state, with the spin free and the atoms held. The structures, the band edges, any change in a larger supercell and any hydrogen-like estimate are taken from the first calculation, so those aren't checked.", "levels_above_valence_band": {"(+2/+1)": {"VASP_eV": 0.89, "dft_eV": 0.9, "difference_as_percent_of_the_gap": 0.7}, "(+1/0)": {"VASP_eV": 1.41, "dft_eV": 1.42, "difference_as_percent_of_the_gap": 0.7}}, "formation_energy_from_the_elements_in_mid_gap": {"VASP_eV": 1.68, "dft_eV": 1.65, "difference_as_percent": -2.2}, "search_by_charge": {"+2": "It found no state more than 0.05 eV lower.", "+1": "It found no state more than 0.05 eV lower.", "0": "It found no state more than 0.05 eV lower."}}}, "HSE06": {"method": {"name": "HSE06 supercell at one k-point, with the atoms relaxed from where r²SCAN+rVV10 left them after a search in PBEsol, and corrected for its size, with r²SCAN+rVV10's changes of energy in a larger supercell of 128 atoms", "program": "Our DFT code, after the semilocal runs in VASP 6.6.1, with our own scripts for the search, the relaxations and the size correction", "known_error": "As it's run here, against 9 measured levels of interstitials (all in Si or Ge), this method was 0.13 eV off on average, or 12% of the gap (28% at worst), where guessing mid-gap is 26% off. Any that it didn't find in the gap (2) count as at its edge. That missed our pass mark, since it lacked over a fifth of the levels. It gave no value for 1 more. The tests of the method as it's run here weren't blind: the calculation, and our rules for which values count, were refined after results on those cases had been seen, though nothing was fitted to them."}, "values": {"host_band_gap_eV": 2.32, "stable_charges": [2, 1, 0], "transition_levels": [{"charges": "+2/+1", "above_valence_band_eV": 1.1, "below_conduction_band_eV": 1.22}, {"charges": "+1/0", "above_valence_band_eV": 1.44, "below_conduction_band_eV": 0.88}], "capture_of_a_carrier": {"charge_before": 2, "captures": "electron", "zero_phonon_line_eV": 1.22, "relaxation_energy_eV": 0.44, "mean_phonon_energy_meV": null, "huang_rhys_factor": null, "classical_barrier_to_nonradiative_capture_eV": null, "emission_peak_if_radiative_eV": 0.78, "emission_width_at_300_K_eV": null}}}, "DD-RSH-CAM": {"method": {"name": "DD-RSH-CAM supercell at one k-point, with the atoms relaxed from where r²SCAN+rVV10 left them after a search in PBEsol, and corrected for its size, with r²SCAN+rVV10's changes of energy in a larger supercell of 128 atoms", "program": "Our DFT code, after the semilocal runs in VASP 6.6.1, with our own scripts for the search, the relaxations and the size correction", "known_error": "As it's run here, against 9 measured levels of interstitials (all in Si or Ge), this method was 0.23 eV off on average, or 20% of the gap (54% at worst), and mostly too high, where guessing mid-gap is 26% off. Any that it didn't find in the gap (2) count as at its edge. That missed our pass mark, since it lacked over a fifth of the levels. It gave no value for 1 more. The tests of the method as it's run here weren't blind: the calculation, and our rules for which values count, were refined after results on those cases had been seen, though nothing was fitted to them."}, "values": {"host_band_gap_eV": 2.81, "stable_charges": [2, 1, 0], "transition_levels": [{"charges": "+2/+1", "above_valence_band_eV": 1.54, "below_conduction_band_eV": 1.27}, {"charges": "+1/0", "above_valence_band_eV": 1.68, "below_conduction_band_eV": 1.12}], "capture_of_a_carrier": {"charge_before": 1, "captures": "hole", "zero_phonon_line_eV": 1.54, "relaxation_energy_eV": 1.03, "mean_phonon_energy_meV": null, "huang_rhys_factor": null, "classical_barrier_to_nonradiative_capture_eV": null, "emission_peak_if_radiative_eV": null, "emission_width_at_300_K_eV": null}}}}, "agreement": "The functionals r²SCAN+rVV10, HSE06 and DD-RSH-CAM agree that this defect can turn positive (a donor level), and that it is stable at a charge of +2, +1 and 0. A level counts here however deep it is, and needn't dope the crystal. Of the levels that can be compared, (+2/+1) differs most: r²SCAN+rVV10, HSE06 and DD-RSH-CAM put it 38%, 47% and 55% of the way up their gaps, and differ by 17% of the gap. These results aren't independent: the hybrids start from r²SCAN+rVV10's structures and spins, or from each other's, and try no other charge, and r²SCAN+rVV10 takes HSE06's band edges.", "formation_energy_from_the_elements_in_mid_gap": {"about": "The guest comes from its element at 0 K, and any atom that it replaces returns to its own, so no compound limits their chemical potentials. The Fermi level is in the middle of HSE06's gap, and each method has its own lowest charge there. The elements have r²SCAN's structures and magnetic orders in each method, but for weak moments and moves worth under 0.05 eV, and any change that r²SCAN found in a larger supercell is added in each. Unless it's noted otherwise, the r²SCAN and rev-vdW-DF2 values are VASP's, shifted by our DFT code's difference from it on single points in r²SCAN. The HSE06 value comes from the same code and supercells as its levels, with no dispersion forces. The rev-vdW-DF2 value comes from single points in VASP on r²SCAN's structures and spins, at each charge within 0.5 eV of the lowest in r²SCAN. HSE06's and rev-vdW-DF2's formation energies haven't been checked against measurements. HSE06's value rests on elemental Mn, and a hybrid is poorly suited to a magnetic metal.", "r²SCAN+rVV10": {"program": "VASP, shifted towards our DFT code", "charge": 1, "energy_eV": 1.65}, "HSE06": {"program": "our DFT code", "charge": 1, "energy_eV": 1.25, "by_charge_with_fermi_level_at_valence_band_top_eV": {"+2": -1.01, "+1": 0.09, "0": 1.53}}, "rev-vdW-DF2": {"program": "VASP, shifted towards our DFT code", "charge": 1, "energy_eV": 2.1}, "agreement": {"on_the_sign": "they agree", "spread_eV": 0.85, "spread_as_percent_of_the_mean_size": 51}}, "explaining_quantities": {"about": "These are for the first supercell, and the charges that came out stable, except those whose energy is only an estimate. Each functional relaxes from the last one's structure, and stops once it's predicted to gain under 8 meV more (16 in r²SCAN, after its first step), so distances may be a few hundredths of an Å off its own minimum, or still the last one's. One k-point can split bonds that should be equal, by as much as 6% for a soft centre in a narrow gap, and so a splitting of that size doesn't show a real distortion. A guest's move off its site may be false too. Orbitals are Kohn–Sham ones at the supercell's one k-point, which misses the band edges, and count from that functional's own valence-band top with no correction for the cell's charge, so they aren't transition levels. The nearest atoms needn't all be bonded.", "host_band_edges_on_r²SCAN+rVV10's_structure_with_the_mean_potentials_aligned": {"r²SCAN+rVV10": {"valence_band_top_eV": 0.0, "conduction_band_bottom_eV": 1.84}, "HSE06": {"valence_band_top_eV": -0.28, "conduction_band_bottom_eV": 2.05}}, "host_static_permittivity_in_r²SCAN_principal_values": [10.3, 10.3, 10.3], "r²SCAN+rVV10": {"moments_and_shares": "within VASP's atomic spheres", "by_charge": {"+2": {"nearest_atoms_Å": {"Zn": [2.77, 2.78, 2.79, 2.83], "Te": [3.01, 3.01, 3.02, 3.06, 3.06, 3.07]}, "largest_move_of_a_host_atom_Å": 0.17, "the_cell's_moment_μB": 5, "moment_on_the_guest_μB": 4.35, "highest_filled_orbital": {"eV": -0.16, "percent_on_the_guest": 1}, "lowest_empty_orbital": {"eV": 1.24, "percent_on_the_guest": 80}}, "+1": {"nearest_atoms_Å": {"Zn": [2.5], "Te": [2.71, 2.71, 2.71, 2.71]}, "largest_move_of_a_host_atom_Å": 2.71, "the_cell's_moment_μB": 4, "moment_on_the_guest_μB": 4.03, "highest_filled_orbital": {"eV": 0.15, "percent_on_the_guest": 25}, "lowest_empty_orbital": {"eV": 1.34, "percent_on_the_guest": 13}}, "0": {"nearest_atoms_Å": {"Zn": [2.54], "Te": [2.71, 2.73, 2.74, 2.74]}, "largest_move_of_a_host_atom_Å": 2.64, "the_cell's_moment_μB": 5, "moment_on_the_guest_μB": 4.17, "highest_filled_orbital": {"eV": 1.21, "percent_on_the_guest": 11}, "lowest_empty_orbital": {"eV": 2.25, "percent_on_the_guest": 53}}}}, "HSE06": {"moments_and_shares": "Hirshfeld's and Voronoi's, in our DFT code", "by_charge": {"+2": {"nearest_atoms_Å": {"Zn": [2.8, 2.81, 2.82, 2.85], "Te": [2.99, 2.99, 3.0, 3.03, 3.03, 3.04]}, "largest_move_of_a_host_atom_Å": 0.2, "the_cell's_moment_μB": 5, "moment_on_the_guest_μB": 4.51, "highest_filled_orbital": {"eV": -0.21, "percent_on_the_guest": 0}, "lowest_empty_orbital": {"eV": 2.16, "percent_on_the_guest": 54}}, "+1": {"nearest_atoms_Å": {"Zn": [2.55], "Te": [2.69, 2.7, 2.7, 2.7]}, "largest_move_of_a_host_atom_Å": 2.72, "the_cell's_moment_μB": 4, "moment_on_the_guest_μB": 4.28, "highest_filled_orbital": {"eV": 0.36, "percent_on_the_guest": 18}, "lowest_empty_orbital": {"eV": 1.81, "percent_on_the_guest": 6}}, "0": {"nearest_atoms_Å": {"Zn": [2.57], "Te": [2.7, 2.73, 2.74, 2.74]}, "largest_move_of_a_host_atom_Å": 2.64, "the_cell's_moment_μB": 5, "moment_on_the_guest_μB": 4.4, "highest_filled_orbital": {"eV": 1.38, "percent_on_the_guest": 4}, "lowest_empty_orbital": {"eV": 2.88, "percent_on_the_guest": 12}}}}, "DD-RSH-CAM": {"moments_and_shares": "Hirshfeld's and Voronoi's, in our DFT code", "by_charge": {"+2": {"nearest_atoms_Å": {"Zn": [2.84, 2.84, 2.85, 2.87], "Te": [3.01, 3.01, 3.01, 3.03, 3.03, 3.03]}, "largest_move_of_a_host_atom_Å": 0.23, "the_cell's_moment_μB": 5, "moment_on_the_guest_μB": 4.66, "highest_filled_orbital": {"eV": -0.21, "percent_on_the_guest": 0}, "lowest_empty_orbital": {"eV": 2.58, "percent_on_the_guest": 27}}, "+1": {"nearest_atoms_Å": {"Zn": [2.66], "Te": [2.67, 2.74, 2.74, 2.74]}, "largest_move_of_a_host_atom_Å": 2.74, "the_cell's_moment_μB": 4, "moment_on_the_guest_μB": 4.56, "highest_filled_orbital": {"eV": 0.75, "percent_on_the_guest": 11}, "lowest_empty_orbital": {"eV": 2.15, "percent_on_the_guest": 3}}, "0": {"nearest_atoms_Å": {"Zn": [2.61], "Te": [2.71, 2.76, 2.77, 2.77]}, "largest_move_of_a_host_atom_Å": 2.66, "the_cell's_moment_μB": 5, "moment_on_the_guest_μB": 4.63, "highest_filled_orbital": {"eV": 1.52, "percent_on_the_guest": 3}, "lowest_empty_orbital": {"eV": 3.35, "percent_on_the_guest": 5}}}}}, "structure": {"host": {"relaxed_in": "r²SCAN+rVV10", "relaxed_by": "our DFT code", "cell": {"a": 6.081}, "sites": [["Zn", "4a", 0, 0, 0], ["Te", "4c", 0.25, 0.25, 0.25]], "starting_structure": "a measured one from the Crystallography Open Database"}, "defect_in_r²SCAN+rVV10": {"supercell_vectors_Å": [[9.122, 0.0, -9.122], [0.0, 9.122, -9.122], [9.122, 9.122, 0.0]], "the_16_nearest_atoms_from_the_guest_by_charge_Å": {"+2": [["Zn", 1.64, -1.58, -1.58], ["Zn", -1.58, -1.58, 1.65], ["Zn", -1.58, 1.67, -1.58], ["Zn", 1.62, 1.64, 1.63], ["Te", 0.02, 0.03, -3.01], ["Te", -3.01, 0.03, 0.03], ["Te", 0.03, -3.02, 0.03], ["Te", 3.06, 0.02, 0.03], ["Te", 0.03, 0.02, 3.06], ["Te", 0.02, 3.07, 0.03], ["Zn", -4.55, -1.52, -1.53], ["Zn", -1.53, -1.52, -4.55], ["Zn", -1.53, -4.55, -1.52], ["Zn", 1.59, -4.55, 1.59], ["Zn", 1.59, 1.6, -4.55], ["Zn", -4.55, 1.6, 1.59]], "+1": [["Zn", 1.45, -1.43, 1.46], ["Te", -1.73, -1.46, 1.49], ["Te", 1.46, 1.75, 1.46], ["Te", 1.49, -1.46, -1.73], ["Te", -1.56, 1.58, -1.56], ["Zn", 3.0, 0.27, 3.01], ["Zn", -0.24, -2.99, 3.04], ["Zn", 3.04, -2.99, -0.25], ["Zn", -0.12, -2.93, -3.2], ["Zn", -3.2, -2.93, -0.12], ["Zn", -3.21, 0.17, 2.97], ["Zn", 2.96, 0.17, -3.21], ["Zn", -3.09, 0.11, -3.09], ["Zn", -0.13, 3.23, 2.96], ["Zn", -3.09, 3.12, -0.07], ["Zn", 2.97, 3.23, -0.13]], "0": [["Zn", 1.46, -1.48, 1.47], ["Te", -1.57, 1.58, -1.55], ["Te", 1.5, 1.71, 1.51], ["Te", 1.56, -1.5, -1.68], ["Te", -1.68, -1.5, 1.56], ["Zn", 2.98, 0.09, 2.99], ["Zn", 3.06, -3.01, -0.1], ["Zn", -0.11, -3.01, 3.06], ["Zn", -3.12, -2.98, -0.04], ["Zn", -0.04, -2.98, -3.12], ["Zn", -0.05, 3.1, -3.05], ["Zn", -3.08, 0.09, -3.08], ["Zn", 3.03, 0.1, -3.13], ["Zn", -3.06, 3.1, -0.04], ["Zn", -3.14, 0.1, 3.03], ["Zn", 3.02, 3.16, -0.06]]}}}, "notes": {"on all the methods": ["Charges from +3 to −3 were calculated, in a supercell of 54 atoms whose images lie 12.9 Å apart. There, at one mean-value k-point, away from Γ, VASP relaxed 183 defect structures with PBEsol, and then, with r²SCAN+rVV10, the best at each charge that the defect held. A relaxation stops, often at its first step in the second functional, once it is predicted to gain under 4 meV more in the first or 8 meV in the second (16 after its first step), and that gain is counted. One that runs out of steps may have up to 50 meV left. The size correction (after Kumagai and Oba) uses a static permittivity of 10.3. Of the structures in PBEsol, 108 began from random places, at charges of +2, +1, 0, −1 and −2, and three of these came to no usable end. An earlier best structure at each such charge was also relaxed further in PBEsol, towards a tolerance of 0.2 meV. Where PBEsol left other forms near the best there, the lowest few were relaxed in r²SCAN+rVV10 too. Last, nine in PBEsol began from the best structure of a nearby charge. That stage, with its finds carried to nearby charges, lowered the first supercell's own state by 0.26 eV at +1, 0.89 eV at 0, 0.88 eV at −1 and 0.80 eV at −2. Since the first supercell's size can decide between close structures, one more of them, at a charge of +2, was relaxed in r²SCAN+rVV10 in a larger one too. No clearly lower state came of that.", "Only its likeliest places and some random ones were calculated, so a lower one may have been missed.", "A guest that takes a host atom's site, and leaves that atom between the others, can count as this defect too, but the search often misses such forms. The values aren't compared with those of the two as separate defects, which may cost less.", "At a charge of +1 and 0 it has in effect taken one Zn's site in the first supercell, so the atom without a site is the host's.", "Only the nearest neighbours are listed, so longer bonds may be left out.", "Every value leaves out spin–orbit coupling, which in r²SCAN+rVV10 narrows the host's gap by 0.27 eV (15%).", "The host was relaxed with its symmetry kept. On a coarser k-mesh that both codes took, VASP's gap with the supercell's PAW files differs from our DFT code's in HSE06 by −0.140 eV (−6.0%), and in DD-RSH-CAM by −0.109 eV (−3.9%). The conduction-band bottom is set by our DFT code's gap, so depths below it from VASP's cells would change by as much against VASP's own.", "DD-RSH-CAM's share of exact exchange comes from the electronic permittivity in r²SCAN, and wasn't made self-consistent. Fitted to the screening in the random-phase approximation on r²SCAN's bands, its inverse range is 1.19 Å⁻¹.", "The search can still miss a lower structure. In 91 settled defects of a random sample, twelve further random starting structures at each charge that they held lowered the least energy at some Fermi level by over 0.1 eV in 11, in r²SCAN's first supercell. The median of those falls was 0.4 eV (17% of the gap), and the largest 1.9 eV. Counting unstable charges too, 27 of 424 states fell by over 0.1 eV. This record's search had one more round than was tested there, and how often that still misses a structure wasn't measured.", "At a charge of +1, the search's last stage replaced its earlier state, for a gain of under 0.5 eV. That earlier state could still be the lower in a larger supercell or a hybrid.", "To scale any error here, 0.1 eV is 4.3% of this crystal's gap in HSE06. The tests and other runs of ours that the methods' notes cite mostly used earlier builds of the programs."], "on r²SCAN+rVV10": ["Aligned by the mean electrostatic potential, HSE06's valence-band top lies 0.28 eV below r²SCAN+rVV10's, and its conduction-band bottom 0.21 eV above r²SCAN+rVV10's, whose gap is 1.84 eV with the supercell's settings. Unless it is said below, a deep level stays put while those edges move, so its depth changes by that edge's shift.", "With r²SCAN+rVV10, VASP also relaxed the states that are stable or nearly so in a larger supercell, of 128 atoms whose images lie 17.2 Å apart, and corrected them likewise. That changed their energies by −0.04 eV at +2, +0.02 eV at +1, −0.01 eV at 0 and −0.04 eV at −1. The results include those changes, while the structures and the relaxation that follows a capture are the first cell's. Any other charge takes the change of the nearest one that was repeated. Counting from the valence-band top, the first cell alone gave (+2/+1) at 0.83 eV; (+1/0) at 1.43 eV.", "No negative state was found to be stable in the gap (though the crossing (0/−1) lies only 0.23 eV inside the conduction band).", "At a charge of +2, with five unpaired electrons and 94% of the atoms' spin on one Mn, it has 4 Zn at 2.77 to 2.83 Å and 6 Te at 3.01 to 3.07 Å. At a charge of +1, with four unpaired electrons and 93% of the atoms' spin on one Mn, it has 1 Zn at 2.50 Å and 4 Te at 2.71 Å, and one Zn atom has moved 2.7 Å away from it. At a charge of 0, with five unpaired electrons and 94% of the atoms' spin on one Mn, it has 1 Zn at 2.54 Å and 4 Te at 2.71 to 2.74 Å, and one Zn atom has moved 2.6 Å away from it.", "From its element at 0 K, whatever else that would form, it costs 0.28 eV less.", "At a charge of 0 the defect can capture a hole from the valence-band top, which frees 1.41 eV. The atoms then move, by 3.5 amu^½ Å in mass-weighted distance, and give 0.21 eV to phonons, so the emission peaks at 1.20 eV. Of that relaxation, 0.06 eV is the correction for the cell's size, mostly for the ions' polarisation beyond it. The motion and its forces are only those within the cell. By the forces that set off that motion, the phonons' mean energy is 17 meV, and so the Huang–Rhys factor is 13. That makes the band 0.14 eV wide at half its height in the cold, and 0.25 eV at 300 K. The two states' parabolas cross 1.7 eV up, which is the classical barrier to capture without light. Any error in HSE06's gap passes into these energies. Stiff modes rule the phonons' mean energy, so the Huang–Rhys factor is a lower bound. This isn't the light of a transition within Mn's own d or f shells, which wasn't calculated. In our tests of an earlier version of this method in GaN, emission peaks were 0.15 to 0.9 eV too low, or 4 to 26% of its gap.", "Where Mn has a partly filled d or f shell, its levels are less sure, since r²SCAN misplaces such a shell.", "With the Fermi level at the valence-band top, the formation energy is 10.99 eV at a charge of −3. By these runs that charge is never stable, and in a larger cell the defect may not keep it.", "No formation energy is given at a charge of +3, where the spin that lay lowest in PBEsol had some of its charge in a band, so that the one that was kept may be an excited state.", "With the Fermi level less than 0.06 eV above the valence-band top its energy is below zero, so it would form until it had pushed the Fermi level back.", "The chemical potentials rest on energies at 0 K in r²SCAN+rVV10, by our DFT code, of the elements, the host and any competing phases, each relaxed within its symmetry and searched for lower magnetic states in small cells. Those phases were picked from lists of known and predicted crystals by earlier calculations and learned potentials' estimates, so one may have been missed. Unmeasured cells that seem to be only the host with a little of the guest weren't counted."], "on HSE06": ["Our DFT code then relaxed the perfect cell and eight of the defect's structures in HSE06, on the same lattice but without dispersion forces. The perfect cell's atoms hardly moved. The valence-band top is the perfect cell's highest level, moved by HSE06's step from its k-point to the true top, and the gap of 2.3 eV is HSE06's by our DFT code.", "At each structure's end our DFT code searched for a lower electronic state, with the net spin free. The atoms were held in that search, so it can miss a state that is lower only once they have moved. At a charge of +3 it found a state 3.93 eV lower, with a net moment of 4.0 μB, which isn't counted, since a carrier is in a band or a wide orbital there, which gains too much by exchange with itself in so small a cell.", "With r²SCAN+rVV10, VASP also relaxed the states that are stable or nearly so in a larger supercell, of 128 atoms whose images lie 17.2 Å apart, and corrected them likewise. That changed their energies by −0.04 eV at +2, +0.02 eV at +1, −0.01 eV at 0 and −0.04 eV at −1. HSE06 wasn't run in that cell, and its energies at those charges are given the same changes. Any other charge takes the change of the nearest one that was repeated.", "As the Fermi level rises through the gap, the defect's charge goes from +2 to +1, then 0. (+2/+1) lies 1.10 eV above the valence-band top and 1.22 eV below the conduction-band bottom. (+1/0) lies 1.44 eV above the valence-band top and 0.88 eV below the conduction-band bottom. No negative state was found to be stable in the gap (though the crossing (0/−1) lies only 0.40 eV inside the conduction band).", "Counting from the valence-band top, the study from r²SCAN+rVV10's energies, in the same gap, has (+2/+1) at 0.89 eV; (+1/0) at 1.41 eV.", "At a charge of +2, with five unpaired electrons and 90% of the atoms' spin on one Mn, it has 4 Zn at 2.80 to 2.85 Å and 6 Te at 2.99 to 3.04 Å. At a charge of +1, with four unpaired electrons and 90% of the atoms' spin on one Mn, it has 1 Zn at 2.55 Å and 4 Te at 2.70 Å, and one Zn atom has moved 2.7 Å away from it. At a charge of 0, with five unpaired electrons and 88% of the atoms' spin on one Mn, it has 1 Zn at 2.57 Å and 4 Te at 2.70 to 2.74 Å, and one Zn atom has moved 2.6 Å away from it.", "The defect's own relaxation in HSE06 gained 0.02 eV at +3, 0.01 eV at +2, 0.01 eV at +1, 0.01 eV at 0, 0.11 eV at −1, 0.02 eV at −2 and 0.02 eV at −3.", "At a charge of +2 the defect can capture an electron from the conduction-band bottom, which frees 1.22 eV. The atoms then rearrange, by 29.5 amu^½ Å in mass-weighted distance, and give 0.44 eV to phonons, so the emission peaks at 0.78 eV. Of that relaxation, 0.06 eV is the correction for the cell's size, mostly for the ions' polarisation beyond it. The motion and its forces are only those within the cell. An atom moves by 1.5 Å or more, even to the nearest copy of the final structure. Any error in HSE06's gap passes into these energies. So this capture's relaxation probably includes a step from one well to another, which one pair of parabolas doesn't describe, and no phonon energy, Huang–Rhys factor, barrier or width is given. This isn't the light of a transition within Mn's own d or f shells, which wasn't calculated. This hybrid's light, as it's calculated here, wasn't checked against measurement. The guest has a host atom's site at a charge of +1 but not at +2, so the zero-phonon line and any relaxation energy include that rearrangement, which a capture may not bring about.", "Where Mn has a partly filled d or f shell, its levels are less sure, since its starting structures and spins come from semilocal functionals, and a hybrid too can misplace such a shell."], "on DD-RSH-CAM": ["Our DFT code then relaxed the perfect cell and eight of the defect's structures in DD-RSH-CAM, on the same lattice but without dispersion forces. The perfect cell's atoms hardly moved. The valence-band top is the perfect cell's highest level, moved by DD-RSH-CAM's step from its k-point to the true top, and the gap of 2.8 eV is DD-RSH-CAM's by our DFT code. DD-RSH-CAM's share of exact exchange falls from 100% at short range to 13% at long range, which is the inverse of the crystal's electronic permittivity, and is half way between at 0.4 Å.", "At each structure's end our DFT code searched for a lower electronic state, with the net spin free. The atoms were held in that search, so it can miss a state that is lower only once they have moved. At a charge of +3 it found a state 5.71 eV lower, with a net moment of 4.0 μB, which isn't counted, since a carrier is in a band or a wide orbital there, which gains too much by exchange with itself in so small a cell.", "With r²SCAN+rVV10, VASP also relaxed the states that are stable or nearly so in a larger supercell, of 128 atoms whose images lie 17.2 Å apart, and corrected them likewise. That changed their energies by −0.04 eV at +2, +0.02 eV at +1, −0.01 eV at 0 and −0.04 eV at −1. DD-RSH-CAM wasn't run in that cell, and its energies at those charges are given the same changes. Any other charge takes the change of the nearest one that was repeated.", "As the Fermi level rises through the gap, the defect's charge goes from +2 to +1, then 0. (+2/+1) lies 1.54 eV above the valence-band top and 1.27 eV below the conduction-band bottom. (+1/0) lies 1.68 eV above the valence-band top and 1.12 eV below the conduction-band bottom. No negative state was found to be stable in the gap (though the crossing (0/−1) lies only 0.35 eV inside the conduction band).", "Counting from the valence-band top, the study from r²SCAN+rVV10's energies, in HSE06's gap of 2.3 eV, has (+2/+1) at 0.89 eV; (+1/0) at 1.41 eV. That puts (+2/+1) 1.44 eV and (+1/0) 0.92 eV below HSE06's conduction-band bottom.", "At a charge of +2, with five unpaired electrons and 93% of the atoms' spin on one Mn, it has 4 Zn at 2.84 to 2.87 Å and 6 Te at 3.02 Å. At a charge of +1, with four unpaired electrons and 88% of the atoms' spin on one Mn, it has 1 Zn at 2.66 Å and 4 Te at 2.67 to 2.74 Å, and one Zn atom has moved 2.7 Å away from it. At a charge of 0, with five unpaired electrons and 93% of the atoms' spin on one Mn, it has 1 Zn at 2.61 Å and 4 Te at 2.71 to 2.77 Å, and one Zn atom has moved 2.7 Å away from it.", "The defect's own relaxation in DD-RSH-CAM gained 0.12 eV at +3, 0.04 eV at +2, 0.07 eV at +1, 0.03 eV at 0, 0.15 eV at −1, 0.18 eV at −2 and 0.27 eV at −3.", "At a charge of +1 the defect can capture a hole from the valence-band top, which frees 1.54 eV. The atoms then rearrange, by 29.5 amu^½ Å in mass-weighted distance, and give 1.03 eV to phonons, so the emission peaks at 0.51 eV. An atom moves by 1.5 Å or more, even to the nearest copy of the final structure. Any error in DD-RSH-CAM's gap passes into these energies. So this capture's relaxation probably includes a step from one well to another, which one pair of parabolas doesn't describe, and no phonon energy, Huang–Rhys factor, barrier or width is given. This isn't the light of a transition within Mn's own d or f shells, which wasn't calculated. By these energies so much of what the capture frees goes to phonons that it would hardly give light, so its peak is only for information. This hybrid's light, as it's calculated here, wasn't checked against measurement. The guest has a host atom's site at a charge of +1 but not at +2, so the zero-phonon line and any relaxation energy include that rearrangement, which a capture may not bring about.", "Where Mn has a partly filled d or f shell, its levels are less sure, since its starting structures and spins come from semilocal functionals, and a hybrid too can misplace such a shell.", "The charge +1 is stable by only 0.07 eV, which is within this method's error, so it may not be stable at all."]}, "run_times": ["HSE06 single point, with a search for lower states, in our DFT code, 2 runs (54 to 55 atoms): 549 to 1,975 s each on 8 vCPUs (AMD EPYC, Intel Xeon).", "HSE06 relaxation, with a search for lower states, in our DFT code, 10 runs (54 to 55 atoms): 258 to 2,250 s each on 8 vCPUs (AMD EPYC, Intel Xeon).", "HSE06 band edges of the host in our DFT code (2 atoms): 20 s on 16 vCPUs (AMD EPYC).", "DD-RSH-CAM single point, with a search for lower states, in our DFT code, 2 runs (54 to 55 atoms): 392 to 678 s each on 8 vCPUs (AMD EPYC, Intel Xeon).", "DD-RSH-CAM relaxation, with a search for lower states, in our DFT code, 10 runs (54 to 55 atoms): 323 to 3,717 s each on 8 vCPUs (AMD EPYC, Intel Xeon).", "DD-RSH-CAM band edges of the host in our DFT code (2 atoms): 23 s on 16 vCPUs (AMD EPYC).", "HSE06 single point of a reference in our DFT code (29 atoms): 716 s on 8 vCPUs (AMD EPYC).", "r²SCAN+rVV10 single point, with a search for lower states, in our DFT code, 4 runs (54 to 55 atoms): 51 to 135 s each on 8 vCPUs (AMD EPYC).", "r²SCAN+rVV10 single point of a reference in our DFT code (29 atoms): 79 s on 8 vCPUs (AMD EPYC)."]}